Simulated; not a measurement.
{"formula": "In4SnTe3", "space_group": "I4/mcm", "property": "optical response and colour of a metal", "method": {"name": "r²SCAN+rVV10", "program": "dft", "known_error": "In our tests on 21 metals, its reflectance near 633 nm missed the measured one by 4 percentage points in the median, but by 19 to 28 in copper, TiN and AuAl₂, and in an earlier test by 38 in VN."}, "notes": ["The spectrum is that of independent particles, without local fields or spin–orbit coupling. The free electrons' damping isn't calculated, but taken as 0.1 eV. The transitions between bands are smeared by 0.1 eV, and their lifetimes, which would smooth peaks and dips, are left out.", "A reflectance is a flat surface's at normal incidence, and the colour is that of its mirror reflection in daylight. They and ε are means over polarisations. The film is free-standing and has that mean ε, and the sunlight is AM1.5G. The sphere is far smaller than the wavelength, and a value for a range is a mean over photon energy."], "caution": "Some of these results are doubtful; see the notes after them.", "values": {"unscreened_plasma_energy_of_free_electrons_eV": null, "polarisation_of_plasmon_and_onset": "none, as they are those of the mean ε", "lowest_plasmon_eV": null, "interband_onset_eV": null, "reflectance_percent": {"450 nm": 65, "550 nm": 65, "633 nm": 67, "650 nm": 67}, "permittivity_at_633_nm": {"ε1": -0.87, "ε2": 49}, "interband_ε2": {"0.5 eV": 10, "0.75 eV": 25, "1 eV": 26, "1.25 eV": 31, "1.5 eV": 44, "2 eV": 46, "3 eV": 22, "5 eV": 5.0}, "plasmonic_quality_−ε1/ε2_at_633_nm": 0.02, "colour_CIELAB": {"L*": 85, "a*": 1, "b*": 1, "C*": 1}, "sunlight_absorbed_by_an_opaque_piece_percent": 38, "daylight_through_a_10_nm_film_percent": 10, "width_of_hyperbolic_range_eV": 0.0, "absorption_of_a_small_sphere_in_water_um2_per_um3": {"400 to 700 nm": 8.5, "700 to 1350 nm": 1.9}, "mean_interband_ε2_from_800_to_2500_nm": 28}, "structure": {"cell": {"a": 8.69, "c": 12.648}, "sites": [["In", "16l", 0.1461, 0.6461, 0.1649], ["Sn", "4c", 0, 0, 0], ["Te", "4a", 0, 0, 0.25], ["Te", "8h", 0.3358, 0.8358, 0]], "relaxed_in": "r²SCAN+rVV10", "starting_structure": "a calculated one from the Open Quantum Materials Database"}, "ground_state": {"method": "r²SCAN+rVV10", "program": "dft", "energy_above_hull_meV_per_atom": 112, "magnetic_order": "none"}, "notes_on_the_results": {"notes": ["In this method it is a semimetal, whose few free carriers depend on how the Fermi level is smeared. Their plasma energy comes out about 1.5 eV (1.5 across c and 1.3 along c), which is too rough to count as a value, and the plasmon gets none either.", "Up to 8 eV, the mean ε₂ of the transitions between bands has a local peak of 55 at 1.8 eV. It is already over 1 at 0.3 eV, the lowest energy that is looked at, so no onset is given.", "At 633 nm, depending on the polarisation, it reflects 66% across c and 69% along c, a contrast of 2 points by the unrounded values.", "The absorption of a small sphere of it in water has no strong, clear peak between 0.5 and 5 eV, but rises to 80 μm² per μm³ by 5 eV. The sphere's plasmon needs ε₁ near −3.5 and a small ε₂."]}, "run_times": {"this_property": ["r²SCAN+rVV10 single point with independent-particle optics (16 atoms, 75 k-points, 243 bands, k·p interpolation between the k-points): 99 s on 4 vCPUs (AMD EPYC)."]}}